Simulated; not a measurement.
{"formula": "KGeO(PO4)", "space_group": "Pna2_1", "property": "point defect", "of": {"defect": "Tm on K's site", "site": ["K", "4a", 0.1192, 0.779, 0.253]}, "method": {"name": "HSE06 supercell at one k-point, with the atoms held where r²SCAN left them after a search in PBEsol, and corrected for its size, with the 4f electrons of Tm held in the core, as many as Tm³⁺ has", "program": "VASP 6.6.1, with our DFT code for the band gap and the permittivities, and pydefect 0.10.1 for the correction", "known_error": "This sort of defect wasn't checked systematically, but donors' levels deeper than 0.1 eV were 0.3 eV from measured ones on average, and anion vacancies' 0.5 eV; any level at which the 4f shell of Tm gains or loses an electron is missing, and so is any charge that needs one."}, "notes": ["Charges from +2 to 0 were calculated, in a supercell of 128 atoms whose images lie 11.9 Å apart. There, at one mean-value k-point, away from Γ, VASP relaxed twelve defect structures with PBEsol, and then, with r²SCAN, the best at each charge that the defect held. A relaxation stops, often at its first step in the second functional, once it is predicted to gain under 4 meV more in the first or 8 meV in the second, and that gain is counted. One that runs out of steps may have up to 50 meV left. The size correction (after Kumagai and Oba) uses a static permittivity of 7.8 to 8.9 by axis. Of two sites it is on the one that is lowest at a charge of +2, by 0.68 eV in PBEsol. Its other charges were started only there, and on another site its levels may differ.", "Only the nearest neighbours are listed, so longer bonds may be left out.", "The remaining notes are on the crystal's structure and ground state.", "The gap in r²SCAN is typically 20 to 30% too narrow, by our tests."], "caution": "Some of these results are doubtful; see the notes after them.", "structure": {"cell": {"a": 12.619, "b": 6.305, "c": 10.069}, "sites": [["K", "4a", 0.1087, 0.1889, 0], ["K", "4a", 0.1192, 0.779, 0.253], ["Ge", "4a", 0.1294, 0.498, 0.5641], ["Ge", "4a", 0.2489, 0.754, 0.8131], ["P", "4a", 0.0024, 0.6668, 0.8144], ["P", "4a", 0.1799, 0.0037, 0.5623], ["O", "4a", 0.0141, 0.4831, 0.4336], ["O", "4a", 0.0172, 0.5262, 0.6899], ["O", "4a", 0.0986, 0.812, 0.837], ["O", "4a", 0.0957, 0.1933, 0.2912], ["O", "4a", 0.1098, 0.1961, 0.5934], ["O", "4a", 0.109, 0.8115, 0.5323], ["O", "4a", 0.2235, 0.4668, 0.4302], ["O", "4a", 0.2298, 0.5465, 0.6881], ["O", "4a", 0.243, 0.46, 0.1773], ["O", "4a", 0.2456, 0.5413, 0.9432]], "relaxed_in": "r²SCAN", "starting_structure": "a measured one from the Crystallography Open Database"}, "values": {"host_band_gap_eV": 5.64, "stable_charges": [2, 0], "further_charges_may_be_stable": true, "transition_levels": [{"charges": "+2/0", "above_valence_band_eV": 3.9, "below_conduction_band_eV": 1.74}]}, "ground_state": {"method": "r²SCAN", "program": "our DFT code", "energy_above_hull_meV_per_atom": 0, "magnetic_order": "none"}, "notes_on_the_results": {"notes": ["VASP then ran HSE06 on three of the defect's structures and on the perfect cell, with the atoms held. Those are the states that were stable in r²SCAN or might become so, and the hybrid hasn't tested any other charge. The valence-band top is the perfect cell's highest level, moved by r²SCAN's step from its k-point to the true top, and the gap of 5.6 eV is HSE06's by our DFT code.", "As the Fermi level rises through the gap, the defect's charge goes from +2 to 0. (+2/0) lies 3.90 eV above the valence-band top and 1.74 eV below the conduction-band bottom. It takes more than one electron at once (negative U), and there the charge +1 lies 0.46 eV higher. No negative state was found to be stable in the gap.", "Counting from the valence-band top, the study from r²SCAN's energies, in the same gap, has (+2/0) at 3.91 eV.", "At a charge of +2, it has 7 O at 2.24 to 2.74 Å, where K had 8 O at 2.63 to 3.05 Å (of which 1 O is now 2.96 Å away), and lies 0.8 Å off the site. At a charge of 0, it has 7 O at 2.00 to 2.96 Å, where K had 8 O at 2.63 to 3.05 Å (of which 1 O is now 3.04 Å away), and lies 0.7 Å off the site, and 3 O atoms have moved 0.6 to 0.8 Å off their sites.", "The 4f electrons of Tm are held in the core, so any band edge, level or trapping that they would bring is left out. No run was made at a negative charge, since the search stops where PBEsol shows no level of the defect's own for more electrons, so such a state isn't ruled out.", "HSE06 often makes so wide a gap too narrow, by a few tenths of an eV or, in the widest, by over 2 eV, so levels may lie further from one edge or both than is given, and one just inside the true gap may be missed."]}, "run_times": {"this_property": ["Our DFT code, r²SCAN single point (64 atoms, 12 k-points): 59 s on 4 vCPUs (Intel Xeon).", "Our DFT code, HSE06 single point (64 atoms, 12 k-points): 2.4 min on 32 vCPUs (AMD EPYC).", "Our DFT code, r²SCAN single point with band energies (64 atoms, 45 k-points, bands at 4 k-points): 45 s on 16 vCPUs (Intel Xeon).", "Our DFT code, r²SCAN DFPT Γ-point phonons, permittivity and Born charges with their ground state (64 atoms, 12 k-points, further k-points of its own for the field's response): 5.9 min on 16 vCPUs (Intel Xeon).", "pydefect, finite-size charge corrections, 11 runs: 2 to 3 s each on 4 vCPUs, summing to 26 s.", "Its runs, timed or not, include those on the perfect crystal, and the semilocal search for the defect's structures."]}}